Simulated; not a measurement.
{"series": "Exchange of hydroxide, oxide or water for L, with a charge of 0, to give Sn(IV) with 3 × L, at a net charge of −2", "what_changes": "the ligand L", "about": "These values are gathered from the members' own records, and the series may have further members that aren't given here. A pair of members is compared in the methods that have both. The methods disagree on it if two put it in opposite orders, each by more than any stated margin, and it's otherwise too close to tell if one is within that margin. Signs are counted likewise. A percentage is null where the mean size is within the margin. Agreement between methods doesn't show that they're right.", "quantities": [{"quantity": "log₁₀ K of exchange, with 12 outer waters", "methods_and_checks": ["Single points in def2-TZVPD and SMD water, with any CCSD(T) in a local approximation (DLPNO) and near its basis limit, on B3LYP-D4's structures and vibrations of the lowest forms that a learned potential proposed, at 25 °C. Any CCSD(T) has ωB97M-V's outer waters. All methods share their arrangements, which scatter by about 6 kJ/mol a solute, so small differences between members may be chance. We found too few measured constants of this sort to check it. As a rough guide, this is the check of our binding constants. Against 553 binding constants that were measured, or follow from measured constants, ωB97M-V's values with 12 outer waters were 2.5 powers of ten off on average (50% of their mean size), with a mean error of +1.8."], "members": [{"member": "fluoride, as HF", "note": "[SnF₂(OH)₄]²⁻ + HF ⇌ [SnF₃(OH)₃]²⁻ + H₂O.", "ωB97M-V": 5.7, "PBE0-D3(BJ)": 5.3, "r²SCAN-D4": 4.6, "CCSD(T)": 5.4}, {"member": "peroxide, as H₂O₂", "note": "[Sn(HO₂)₂(OH)₄]²⁻ + H₂O₂ ⇌ [Sn(HO₂)₃(OH)₃]²⁻ + H₂O.", "ωB97M-V": 1.9, "PBE0-D3(BJ)": 3.1, "r²SCAN-D4": 2.6, "CCSD(T)": 2.2}], "agreement": {"margin": 0.5, "all methods": {"on_each_member's_sign": {"agree": 2, "disagree": 0}, "on_each_pair's_order": {"agree": 1, "disagree": 0}}, "PBE0-D3(BJ) against ωB97M-V": {"on_each_member's_sign": {"agree": 2, "disagree": 0}, "on_each_pair's_order": {"agree": 1, "disagree": 0}, "mean_difference": 0.4, "mean_absolute_difference_as_percent_of_the_mean_size": 21.1, "mean_absolute_difference_in_changes_between_members_as_percent_of_their_mean_size": 42.1}, "r²SCAN-D4 against ωB97M-V": {"on_each_member's_sign": {"agree": 2, "disagree": 0}, "on_each_pair's_order": {"agree": 1, "disagree": 0}, "mean_difference": -0.2, "mean_absolute_difference_as_percent_of_the_mean_size": 23.7, "mean_absolute_difference_in_changes_between_members_as_percent_of_their_mean_size": 47.4}, "CCSD(T) against ωB97M-V": {"on_each_member's_sign": {"agree": 2, "disagree": 0}, "on_each_pair's_order": {"agree": 1, "disagree": 0}, "mean_difference": 0.0, "mean_absolute_difference_as_percent_of_the_mean_size": 7.9, "mean_absolute_difference_in_changes_between_members_as_percent_of_their_mean_size": 15.8}}}, {"quantity": "log₁₀ K of exchange, with no outer waters", "methods_and_checks": ["Single points in def2-TZVPD and SMD water, with any CCSD(T) in a local approximation (DLPNO) and near its basis limit, on B3LYP-D4's structures and vibrations of the lowest forms that a learned potential proposed, at 25 °C. Each species' form was chosen by ωB97M-V, allowing for outer waters, and so needn't be its lowest without them, or in another method. We found too few measured constants of this sort to check it. As a rough guide, this is the check of our binding constants. Against 553 binding constants that were measured, or follow from measured constants, ωB97M-V's values with no outer waters were 9.3 powers of ten off on average (185% of their mean size), with a mean error of +9.3."], "members": [{"member": "fluoride, as HF", "note": "[SnF₂(OH)₄]²⁻ + HF ⇌ [SnF₃(OH)₃]²⁻ + H₂O.", "ωB97M-V": 10.1, "PBE0-D3(BJ)": 10.0, "r²SCAN-D4": 10.5, "LC-ωPBE-D3(BJ)": 10.6, "CCSD(T)": 9.8}, {"member": "peroxide, as H₂O₂", "note": "[Sn(HO₂)₂(OH)₄]²⁻ + H₂O₂ ⇌ [Sn(HO₂)₃(OH)₃]²⁻ + H₂O.", "ωB97M-V": 0.3, "PBE0-D3(BJ)": 0.6, "r²SCAN-D4": 1.4, "LC-ωPBE-D3(BJ)": 0.1, "CCSD(T)": 0.5}], "agreement": {"margin": 0.5, "all methods": {"on_each_member's_sign": {"agree": 1, "disagree": 0, "too_close_to_tell": 1}, "on_each_pair's_order": {"agree": 1, "disagree": 0}}, "PBE0-D3(BJ) against ωB97M-V": {"on_each_member's_sign": {"agree": 1, "disagree": 0, "too_close_to_tell": 1}, "on_each_pair's_order": {"agree": 1, "disagree": 0}, "mean_difference": 0.1, "mean_absolute_difference_as_percent_of_the_mean_size": 3.8, "mean_absolute_difference_in_changes_between_members_as_percent_of_their_mean_size": 4.1}, "r²SCAN-D4 against ωB97M-V": {"on_each_member's_sign": {"agree": 1, "disagree": 0, "too_close_to_tell": 1}, "on_each_pair's_order": {"agree": 1, "disagree": 0}, "mean_difference": 0.75, "mean_absolute_difference_as_percent_of_the_mean_size": 14.4, "mean_absolute_difference_in_changes_between_members_as_percent_of_their_mean_size": 7.1}, "LC-ωPBE-D3(BJ) against ωB97M-V": {"on_each_member's_sign": {"agree": 1, "disagree": 0, "too_close_to_tell": 1}, "on_each_pair's_order": {"agree": 1, "disagree": 0}, "mean_difference": 0.15, "mean_absolute_difference_as_percent_of_the_mean_size": 6.7, "mean_absolute_difference_in_changes_between_members_as_percent_of_their_mean_size": 7.1}, "CCSD(T) against ωB97M-V": {"on_each_member's_sign": {"agree": 1, "disagree": 0, "too_close_to_tell": 1}, "on_each_pair's_order": {"agree": 1, "disagree": 0}, "mean_difference": -0.05, "mean_absolute_difference_as_percent_of_the_mean_size": 4.8, "mean_absolute_difference_in_changes_between_members_as_percent_of_their_mean_size": 5.1}}}, {"quantity": "the product's shortest bond from the centre to that ligand, in Å", "methods_and_checks": ["B3LYP-D4 in C-PCM water, with no outer waters. Each species' form was chosen by ωB97M-V, allowing for outer waters, and so needn't be its lowest without them, or in another method."], "members": [{"member": "fluoride, as HF", "note": "In [SnF₃(OH)₃]²⁻.", "B3LYP-D4": 2.049}, {"member": "peroxide, as H₂O₂", "note": "In [Sn(HO₂)₃(OH)₃]²⁻.", "B3LYP-D4": 2.12}]}]}